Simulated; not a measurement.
{"formula": "Mo2Mn3Si", "space_group": "R-3m", "property": "relaxed structure and formation energy", "method": {"name": "r²SCAN", "program": "dft", "known_error": "On magnetic metals in our tests, it missed measured formation enthalpies by 0.08 eV per atom and volumes by 2% on average. Its competing phases and elements may have used any of our builds. Put on one zero, their energies agreed within 0.13 meV per atom in nine of ten, but about one magnetic run in fifty ended in another state."}, "notes": ["A learned potential took the relaxation's first steps, and DFT finished it. No distortion of lower symmetry was looked for, except any that an order of spins or orbitals brings, so the crystal may be unstable against one.", "The hull is built from a list of measured and predicted phases of these elements, in the same method. Most of those were relaxed by a learned potential and then loosely by DFT, which in a few left the potential's cell as it was.", "In our tests the cohesive energies of 22 transition metals missed by 0.4 eV per atom on average, and a compound carries its elements' errors in proportion.", "The states at the Fermi level are averaged over about 0.1 eV.", "The formation energy is relative to bcc Mo, antiferromagnetic δ-Mn (lower in r²SCAN than its usual form) and diamond Si.", "r²SCAN can give a metal moments that are too large, or that the real one lacks, and can choose the wrong order."], "caution": "Some of these results are doubtful; see the notes after them.", "values": {"formation_energy_eV_per_atom": -0.149, "energy_above_hull_meV_per_atom": 60, "cohesive_energy_eV_per_atom": 4.42, "band_gap_eV": 0.0, "states_at_fermi_level_per_eV_per_atom": 0.58, "unenhanced_sommerfeld_coefficient_mJ_per_K2_per_mol_of_atoms": 1.37, "density_g_per_cm3": 8.09, "volume_Å3_per_atom": 13.17, "magnetic_order": "antiferromagnetic", "kind_of_order_is_decided_in_this_method": true, "net_moment_μB_per_formula_unit": 0.0, "dimensions_of_bonding": 3, "is_polar": false, "nearest_neighbours_Å": {"Mn–Mn": 2.4, "Mn–Si": 2.42, "Mo–Si": 2.82}, "neighbours": {"Mo": "3 Si at 2.82 Å, 9 Mn (6 at 2.82 and 3 at 2.84 Å) and 4 Mo at 2.95 Å", "Mn": "4 Mn at 2.40 Å, 2 Si at 2.42 Å and 6 Mo (4 at 2.82 and 2 at 2.84 Å) [icosahedron]", "Si": "6 Mn at 2.42 Å and 6 Mo at 2.82 Å [icosahedron]"}, "lowest_mixture_of_other_formulas": [{"formula": "Mo3Si", "space_group": "Pm-3n", "share_of_atoms": 0.444, "formation_energy_eV_per_atom": -0.329, "structure_is_from": "the Materials Project"}, {"formula": "Mn", "share_of_atoms": 0.333}, {"formula": "Mn3Si", "space_group": "I4/mmm", "share_of_atoms": 0.222, "formation_energy_eV_per_atom": -0.283, "structure_is_from": "our own calculations"}], "energy_above_that_mixture_meV_per_atom": 60}, "structure": {"cell": {"a": 4.802, "c": 11.868}, "sites": [["Mo", "6c", 0, 0, 0.3755], ["Mn", "9d", 0.5, 0, 0.5], ["Si", "3a", 0, 0, 0]], "relaxed_in": "r²SCAN", "before_relaxation": {"source": "a calculated one from the Alexandria database", "space_group": "R-3m", "cell": {"a": 4.762, "c": 11.699}, "sites": [["Mo", "6c", 0, 0, 0.3759], ["Mn", "9d", 0.5, 0, 0.5], ["Si", "3a", 0, 0, 0]]}}, "notes_on_the_results": {"notes": ["Another structure of this formula, one built by analogy with a form of Mo₂Ni₃Si, in space group P6_3/mmc, lies 6 meV per atom below the crystal. That structure has a formation energy of −0.155 eV per atom and 13.0 Å³ per atom, and is listed with 12 atoms in its primitive cell. On its own mesh of k-points, that structure's gap is zero in r²SCAN.", "In its magnetic order, a distortion strains the crystal by up to 0.5% and shifts atoms by up to 0.06 Å, which is averaged out in the structure that is given."]}, "run_times": {"relaxation_and_ground_state": ["The learned potential PET-OMat, first guess at the structure, which DFT may not use (6 atoms): 9 s on 4 vCPUs (AMD EPYC).", "r²SCAN single point, 10 runs: from 7 s (6 atoms, 9×9×9 k-mesh, light settings) to 25 s (6 atoms, 11×11×11 k-mesh, spin-polarised) on 4 vCPUs (AMD EPYC), summing to 2.4 min.", "r²SCAN single point, 16 runs (spin-polarised): from 7 s (12 atoms, 392 k-points, light settings) to 30 s (12 atoms, 784 k-points) on 16 vCPUs (AMD EPYC), summing to 4.3 min.", "r²SCAN relaxation, 7 runs (spin-polarised): from 8 s (6 atoms, 8×8×8 k-mesh, 6 steps) to 30 s (12 atoms, 256 k-points, 7 steps) on 16 vCPUs (AMD EPYC), summing to 2.1 min.", "r²SCAN single point (6 atoms, 8×8×8 k-mesh, spin-polarised, light settings): 30 s on 4 vCPUs (AMD EPYC).", "r²SCAN single point with band energies (12 atoms, 784 k-points, bands at 392 k-points, spin-polarised): 72 s on 16 vCPUs (AMD EPYC).", "Together these used 2.2 vCPU-hours."]}}